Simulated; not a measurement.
{"formula": "CaH2", "space_group": "Pnma", "property": "surface energy and band edges", "of": {"face": "(1 0 1)", "termination": "CaH, with H at 0.23 Å beneath it as cut"}, "method": {"name": "r²SCAN on a slab, with HSE06 for the band edges that are marked so", "program": "our DFT code", "known_error": "In our tests on ten faces, ionisation energies were on average 0.4 eV off in HSE06 and 0.8 in r²SCAN, and up to 1.1 and 1.7 too low (MgO), and seven faces' affinities 0.3 and 0.4 eV off on average, and up to 0.9 and 1.2; the surface energy is untested."}, "notes": ["The cut breaks 25.1 Ca–H (2.25 to 2.49 Å) bonds per nm², for the two new faces together.", "The slab is bare and stoichiometric. A learned potential (PET-OMat) chose its cut and starting positions, from which r²SCAN relaxed it, with its middle held. A reconstruction may have been missed.", "The remaining notes are on the crystal's structure and ground state.", "The gap in r²SCAN is typically 20 to 30% too narrow, by our tests."], "caution": "The crystal's structure or ground state is in some doubt; see the notes after the results.", "structure": {"cell": {"a": 5.888, "b": 3.555, "c": 6.759}, "sites": [["Ca", "4c", 0.2392, 0.25, 0.1111], ["H", "4c", 0.3557, 0.25, 0.4278], ["H", "4c", 0.4737, 0.25, 0.8238]], "relaxed_in": "r²SCAN", "starting_structure": "a measured one from the Crystallography Open Database", "slab": {"atoms": 60, "thickness_A": 22.2, "surface_cell": {"a": 3.55, "b": 8.96, "gamma": 90.0}}}, "values": {"surface_energy_J_per_m2": 0.8, "ionisation_energy_eV": 4.49, "electron_affinity_eV": 0.98, "ionisation_energy_hse06_eV": 4.81, "electron_affinity_hse06_eV": 0.76, "gap_at_face_eV": 3.51, "tensile_surface_stress_averaged_over_directions_N_per_m": -0.2, "outer_atoms_move_out_from_slab_middle_A": {"H": 0.23, "Ca": -0.25}}, "ground_state": {"method": "r²SCAN", "program": "our DFT code", "energy_above_hull_meV_per_atom": 0, "magnetic_order": "none"}, "notes_on_the_results": {"notes": ["The remaining notes are on the crystal's structure and ground state.", "Only estimates put some other structures of this formula higher, so one may still be lower. They rest partly on a stored DFT result in VASP's r²SCAN, shifted by a fit to the scale of our DFT code's r²SCAN, and partly on a structure that a learned potential relaxed, and DFT didn't."]}, "run_times": {"this_property": ["The learned potential PET-OMat, first guess at the structure, which DFT may not use (12 atoms): 8 s on 4 vCPUs (Intel Xeon).", "The learned potential PET-OMat, screening and relaxations of candidate slabs, 3 runs (at most 128 atoms): from 50 s (1 face) to 3.7 min (13 faces) on 16 vCPUs (AMD EPYC), summing to 5.5 min.", "Our DFT code, r²SCAN relaxation in a fixed cell, 2 runs (24 atoms, 15 k-points, cell with vacuum): 13 s (3 steps) and 39 s (4 steps) on 4 vCPUs (Intel Xeon).", "Our DFT code, r²SCAN relaxation in a fixed cell, 4 runs (cell with vacuum): from 6 s (36 atoms, 15 k-points, 3 steps) to 16 s (60 atoms, 10 k-points, 4 steps) on 16 vCPUs (AMD EPYC), summing to 41 s.", "Our DFT code, r²SCAN single point, 9 runs: from 7 s (12 atoms, 108 k-points) to 38 s (36 atoms, 24 k-points, cell with vacuum) on 4 vCPUs (Intel Xeon), summing to 2.6 min.", "Our DFT code, r²SCAN single point, 3 runs (18 k-points, cell with vacuum): from 7 s (36 atoms) to 14 s (60 atoms) on 16 vCPUs, summing to 29 s.", "Our DFT code, r²SCAN single point with band energies, 3 runs (cell with vacuum): from 14 s (36 atoms, 18 k-points, bands at 28 k-points) to 26 s (60 atoms, 18 k-points, bands at 28 k-points) on 16 vCPUs (AMD EPYC), summing to 64 s.", "Our DFT code, r²SCAN single point with band energies (12 atoms, 54 k-points, bands at 1 k-point): 5 s on 4 vCPUs (Intel Xeon).", "Our DFT code, HSE06 single point with band energies (12 atoms, 54 k-points, bands at 5 k-points): 17 s on 16 vCPUs (Intel Xeon).", "Our DFT code, HSE06 single point, 3 runs (cell with vacuum): from 15 s (24 atoms, 8 k-points) to 32 s (36 atoms, 8 k-points) on 16 vCPUs (AMD EPYC), summing to 63 s.", "Together these used 2.7 vCPU-hours.", "These runs were for 3 cuts of its faces together."]}}